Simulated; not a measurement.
{"formula": "C3H2Cl3N3", "space_group": "P2_1/c", "property": "refractive index and optical absorption", "method": {"name": "r²SCAN+rVV10 by independent particles, moved to HSE06's gap, without excitons, local fields, phonons or spin–orbit coupling", "program": "dft", "known_error": "In our tests on three crystals of molecules or rare-gas atoms the refractive index was 6 to 9% too high, partly because their relaxed cells are denser than the measured ones."}, "notes": ["Local fields, which are strong in a molecule or a molecular ion, would lower the index most along its bonds, and can halve the birefringence.", "The onsets rest on HSE06's gap, which is too narrow in such crystals, and leave out excitons, which lower a real edge and so take back much of that error, or reverse it. In our two tests, that gap lay 0.3 and 0.4 eV above the measured edge of absorption.", "Coordinates of k are in the reciprocal axes of the conventional cell.", "The remaining notes are on the crystal's structure and ground state.", "In a crystal of molecules, the gap in r²SCAN+rVV10 was typically 35 to 45% narrower than by G₀W₀ in our tests."], "values": {"refractive_index_at_long_wavelengths": 1.78, "electronic_permittivity": 3.18, "refractive_index_at_589_nm": 1.82, "refractive_index_at_589_nm_by_polarisation": {"at 34° from c": 1.69, "at 45° from a": 1.8, "along b": 1.96}, "birefringence_at_long_wavelengths": 0.24, "birefringence_at_589_nm": 0.274, "abbe_number": 29, "onset_of_direct_absorption_at_1_per_μm_eV": 4.72, "onset_above_band_gap_eV": 0.07, "onset_of_direct_absorption_at_10_per_μm_eV": 4.82, "direct_absorption_at_589_nm_per_μm": 0, "efficiency_of_an_ideal_solar_cell_0.5_μm_thick_by_direct_absorption_percent": 0.0}, "structure": {"cell": {"a": 5.442, "b": 6.612, "c": 18.139, "beta": 101.03}, "sites": [["C", "4e", 0.0233, 0.2123, 0.3996], ["C", "4e", 0.1915, 0.6904, 0.6567], ["C", "4e", 0.1992, 0.5973, 0.9373], ["H", "4e", 0.1697, 0.0148, 0.938], ["H", "4e", 0.3503, 0.2229, 0.9722], ["N", "4e", 0.0283, 0.0145, 0.3975], ["N", "4e", 0.1871, 0.1678, 0.9404], ["N", "4e", 0.3343, 0.7195, 0.9695], ["Cl", "4e", 0.069, 0.6428, 0.7396], ["Cl", "4e", 0.2882, 0.0422, 0.1224], ["Cl", "4e", 0.4495, 0.6446, 0.1786]], "relaxed_in": "r²SCAN+rVV10", "starting_structure": "a measured one from the Crystallography Open Database"}, "ground_state": {"method": "r²SCAN+rVV10", "program": "dft", "energy_above_hull_meV_per_atom": 220, "magnetic_order": "none"}, "notes_on_the_results": {"notes": ["Every transition is moved up by 0.93 eV, which makes the least direct gap 4.67 eV, as in HSE06. That is also its band gap, to within 0.02 eV.", "The transition across r²SCAN+rVV10's least direct gap, at a point near k = (0, 0.35, 0), is weak: its Kane energy 2|p|²/m is 0.03 eV, as a mean over polarisations. That is summed over the 2 transitions within about 0.03 eV of the lowest. The first transition at that point whose mean Kane energy is 1 eV or more lies 0.40 eV higher.", "Some polarisation reaches 1 per μm at 4.70 eV, and at 4.89 eV all of them do, a spread of 0.19 eV. The first polarisation lies along c and the last perpendicular to the bc plane, 88° apart.", "Up to 12 eV, the mean ε₂, smoothed by 0.1 eV, has 6 peaks, of which the lowest in energy and the most prominent are 3.5 at 5.1 eV, 3.7 at 7.7 eV, 2.7 at 9.8 eV and 4.3 at 11.5 eV."]}, "run_times": {"this_property": ["HSE06 single point with band energies (44 atoms, 12 k-points, bands at 9 k-points): 33 s on 16 vCPUs (AMD EPYC).", "r²SCAN+rVV10 single point with independent-particle optics (44 atoms, 30 k-points, 235 bands, k·p interpolation between the k-points): 1.8 min on 16 vCPUs (Intel Xeon).", "r²SCAN+rVV10 single point with independent-particle optics (44 atoms, 30 k-points, 1 k-point for the optics, 77 empty bands): 26 s on 16 vCPUs (AMD EPYC).", "Together these used 44 vCPU-minutes."]}}